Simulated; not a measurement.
{"formula": "Ti", "space_group": "P6/mmm", "property": "plasma frequency and Fermi velocity", "method": {"name": "r²SCAN", "program": "The DFT code and BoltzTraP2 26.3.1", "known_error": "In our tests on 28 metals, its plasma frequencies missed the measured ones by 13% in the median and were mostly too high, most of all in the magnets Fe and FeSn, at 1.7 and 2.6 times the measured."}, "notes": ["BoltzTraP2 interpolated the bands from 2040 irreducible k-points. The sums over the Fermi surface are at 300 K, without spin–orbit coupling. The plasma frequency is Drude's, unscreened. All electrons are taken to have one mean free path λ, which isn't calculated. Correlations that make electrons heavier are left out."], "structure": {"cell": {"a": 4.568, "c": 2.825}, "sites": [["Ti", "1a", 0, 0, 0], ["Ti", "2d", "1/3", "2/3", 0.5]], "relaxed_in": "r²SCAN", "starting_structure": "a calculated one from the Materials Project"}, "values": {"plasma_frequency_eV": 2.74, "rms_fermi_velocity_1e5_m_per_s": 2.62, "resistivity_times_mean_free_path_1e-16_ohm_m2": 18.7, "lowest_plasma_frequency_eV": 2.73, "highest_plasma_frequency_eV": 2.74, "resistivity_times_mean_free_path_along_best_axis_1e-16_ohm_m2": 17.9, "resistivity_times_mean_free_path_along_worst_axis_1e-16_ohm_m2": 20.4}, "measured": ["Measured on Ti (P63/mmc): plasma energy 2.52 eV (Drude fit by eye to infrared optical constants)."], "ground_state": {"method": "r²SCAN", "program": "dft", "energy_above_hull_meV_per_atom": 6, "magnetic_order": "none"}, "notes_on_the_results": {"notes": ["The plasma frequency is 2.74 eV in the ab plane and 2.73 along c, with a root mean square of 2.74.", "The resistivity times λ is 17.9 × 10⁻¹⁶ Ω m² in the ab plane and 20.4 along c, with a harmonic mean of 18.7.", "The remaining notes are on the crystal's structure and ground state.", "The crystal lies 6 meV per atom above another structure of this formula, one from the Materials Project in space group P6/mmm, which starts out like this one and relaxes to a lower minimum."]}, "run_times": {"this_property": ["r²SCAN single point with band energies, 6 runs (3 atoms, 1,134 k-points): from 4 s to 10 s (both of those: bands at 320 k-points) on 4 vCPUs, summing to 48 s.", "r²SCAN single point with band energies (3 atoms, 1,134 k-points, bands at 2,040 k-points): 5 s on 16 vCPUs (AMD EPYC).", "BoltzTraP2, band interpolation and Boltzmann transport, 4 runs (3 atoms, 6 bands): from 4 s (126 irreducible k-points) to 38 s (2,040 irreducible k-points) on 4 vCPUs (AMD EPYC), summing to 54 s.", "Together these used 8.1 vCPU-minutes."]}}